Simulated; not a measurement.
{"formula": "LaY3S6", "space_group": "P2_1/m", "property": "surface energy and band edges", "of": {"face": "(3 0 -1)", "termination": "S, with 2 S at 0.14 Å beneath it as cut"}, "method": {"name": "r²SCAN on a slab, with HSE06 for the band edges that are marked so", "program": "dft", "known_error": "In our tests on ten faces, ionisation energies were on average 0.4 eV off in HSE06 and 0.8 in r²SCAN, and up to 1.1 and 1.7 too low (MgO), and seven faces' affinities 0.3 and 0.4 eV off on average, and up to 0.9 and 1.2; the surface energy is untested."}, "notes": ["Those differ slightly, which adds to the error of any difference between the runs, and can by itself fail a check.", "The band edges are the crystal's own, and leave out the face's states in the gap.", "The cut breaks 7.7 Y–S (2.72 to 2.94 Å) and 4.6 La–S (3.02 to 3.08 Å) bonds per nm², for the two new faces together.", "The slab is bare and stoichiometric. A learned potential (PET-OMat) chose its cut and starting positions, from which r²SCAN relaxed it, with its middle held. A reconstruction may have been missed.", "The remaining notes are on the crystal's structure and ground state.", "The gap in r²SCAN is typically 20 to 30% too narrow, by our tests."], "caution": "Some of these results are doubtful; see the notes after them.", "values": {"surface_energy_J_per_m2": 0.65, "ionisation_energy_eV": 6.26, "electron_affinity_eV": 4.84, "ionisation_energy_hse06_eV": 6.62, "electron_affinity_hse06_eV": 4.74, "gap_at_face_eV": 0.72, "filled_surface_states_above_valence_top_eV": 0.49, "empty_surface_states_below_conduction_bottom_eV": 0.21, "tensile_surface_stress_averaged_over_directions_N_per_m": 1.0, "outer_atoms_move_out_from_slab_middle_A": {"S": -0.13}}, "structure": {"cell": {"a": 11.122, "b": 4.021, "c": 11.392, "beta": 108.75}, "sites": [["La", "2e", 0.0506, 0.25, 0.1949], ["Y", "2e", 0.1614, 0.25, 0.5876], ["Y", "2e", 0.4439, 0.25, 0.333], ["Y", "2e", 0.6794, 0.25, 0.0016], ["S", "2e", 0.1196, 0.25, 0.9628], ["S", "2e", 0.3938, 0.25, 0.5571], ["S", "2e", 0.4776, 0.25, 0.1109], ["S", "2e", 0.7315, 0.25, 0.7709], ["S", "2e", 0.8031, 0.25, 0.2514], ["S", "2e", 0.9179, 0.25, 0.5925]], "relaxed_in": "r²SCAN", "starting_structure": "a calculated one from the Materials Project", "slab": {"atoms": 100, "thickness_A": 18.5, "surface_cell": {"a": 4.02, "b": 32.36, "gamma": 90.0}}}, "ground_state": {"method": "r²SCAN", "program": "dft", "energy_above_hull_meV_per_atom": 0, "magnetic_order": "none"}, "notes_on_the_results": {"notes": ["The surface stress isn't converged with thickness: a thinner slab gives 1.3 N/m."]}, "run_times": {"this_property": ["The learned potential PET-OMat, first guess at the structure, which DFT may not use (20 atoms): 7 s on 4 vCPUs (Intel Xeon).", "The learned potential PET-OMat, screening and relaxations of candidate slabs, 3 runs (at most 128 atoms): from 68 s (1 face) to 8.3 min (13 faces) on 16 vCPUs, summing to 12 min.", "r²SCAN relaxation in a fixed cell (60 atoms, 4 k-points, cell with vacuum, 5 steps): 94 s on 4 vCPUs (Intel Xeon 6975P-C).", "r²SCAN relaxation in a fixed cell, 5 runs (cell with vacuum): from 13 s (20 atoms, 8 k-points, 6 steps) to 1.9 min (100 atoms, 4 k-points, 7 steps) on 16 vCPUs (AMD EPYC), summing to 3.5 min.", "r²SCAN single point, 7 runs: from 9 s (20 atoms, 70 k-points) to 57 s (100 atoms, 7 k-points, cell with vacuum) on 16 vCPUs (AMD EPYC), summing to 2.7 min.", "r²SCAN single point, 7 runs (20 atoms): from 13 s (35 k-points) to 40 s (10 k-points, cell with vacuum) on 4 vCPUs, summing to 2.8 min.", "r²SCAN single point with band energies, 3 runs (cell with vacuum): from 36 s (40 atoms, 10 k-points, bands at 21 k-points) to 2.2 min (100 atoms, 7 k-points, bands at 15 k-points) on 16 vCPUs (AMD EPYC), summing to 3.6 min.", "r²SCAN single point with band energies, 2 runs (20 atoms, bands at 1 k-point): 14 s (18 k-points) and 16 s (36 k-points) on 4 vCPUs (AMD EPYC).", "HSE06 single point (20 atoms, 36 k-points): 23 s on 32 vCPUs (AMD EPYC).", "HSE06 single point, 3 runs (cell with vacuum): from 2.8 min (20 atoms, 6 k-points) to 75 min (60 atoms, 4 k-points) on 16 vCPUs (AMD EPYC), summing to 80 min.", "Together these used 28 vCPU-hours.", "These runs were for 3 cuts of its faces together."]}}